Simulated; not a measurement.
{"formula": "NaInGeSe4", "space_group": "I-4", "property": "refractive index and optical absorption", "method": {"name": "r²SCAN+rVV10 by independent particles, moved to HSE06's gap, without excitons, local fields, phonons or spin–orbit coupling", "program": "dft", "known_error": "In our tests on 54 crystals with direct gaps over 1.2 eV, it missed the refractive index measured below the gap by 3% on average, while Abbe numbers were about a quarter too high, and absorption near the edge was often only half the measured."}, "notes": ["The onsets share the error of HSE06's gap. In our tests on 150 semiconductors to which it gave 1 to 4 eV, HSE06 missed the measured gap by 0.3 eV on average, and was up to about 1 eV too narrow in ionic ones.", "The remaining notes are on the crystal's structure and ground state.", "The gap in r²SCAN+rVV10 is typically 20 to 30% too narrow, by our tests."], "caution": "Some of these results are doubtful; see the notes after them.", "values": {"refractive_index_at_long_wavelengths": 2.47, "electronic_permittivity": 6.1, "refractive_index_at_589_nm": 2.67, "refractive_index_at_589_nm_by_polarisation": {"across c": 2.72, "along c": 2.57}, "birefringence_at_long_wavelengths": 0.144, "birefringence_at_589_nm": 0.153, "abbe_number": null, "onset_of_direct_absorption_at_1_per_μm_eV": 2.81, "onset_above_band_gap_eV": 0.12, "onset_of_direct_absorption_at_10_per_μm_eV": 3.3, "direct_absorption_at_589_nm_per_μm": 0, "efficiency_of_an_ideal_solar_cell_0.5_μm_thick_by_direct_absorption_percent": 7.2}, "structure": {"cell": {"a": 6.49, "c": 9.147}, "sites": [["Na", "2a", 0, 0, 0], ["In", "2c", 0, 0.5, 0.25], ["Ge", "2b", 0, 0, 0.5], ["Se", "8g", 0.2025, 0.2245, 0.6429]], "relaxed_in": "r²SCAN+rVV10", "starting_structure": "a calculated one, made by putting other elements into a structure from the Materials Project or the Crystallography Open Database and relaxing it with the learned potential PET-OMat"}, "ground_state": {"method": "r²SCAN+rVV10", "program": "dft", "energy_above_hull_meV_per_atom": 14, "magnetic_order": "none"}, "notes_on_the_results": {"notes": ["Every transition is moved up by 0.49 eV, which makes the least direct gap 2.69 eV, as in HSE06. That is also its band gap.", "The transition across r²SCAN+rVV10's least direct gap, at Γ, is allowed: its Kane energy 2|p|²/m is 2.44 eV, as a mean over polarisations (0.00 across c and 7.3 along c).", "Some polarisation reaches 1 per μm at 2.71 eV, and at 2.91 eV all of them do, a spread of 0.19 eV. By axis, it is first reached at 2.91 eV across c and 2.71 eV along c.", "Up to 10 eV, the mean ε₂, smoothed by 0.1 eV, has peaks of 9.0 at 4.0 eV and 9.5 at 6.1 eV.", "The mean index rises by 0.2026 from 656 to 486 nm, for an Abbe number of 8.3, which doesn't count, since the crystal absorbs at or near those wavelengths.", "Sunlight (AM1.5G) offers 4.1 mA/cm² above the band gap of 2.69 eV, of which a film 500 nm thick on a mirror, with no reflection at its front, absorbs 3.3. With only the radiative loss of a perfect absorber with that gap, a film's efficiency would be 7.2%.", "Spin–orbit coupling, which is left out, narrows the band gap by 0.08 eV, and may move the onsets by as much."]}, "run_times": {"this_property": ["HSE06 single point with band energies (7 atoms, 4×4×4 k-mesh, bands at 3 k-points): 14 s on 16 vCPUs (AMD EPYC 9R45).", "r²SCAN+rVV10 single point with independent-particle optics (7 atoms, 108 k-points, 85 bands, k·p interpolation between the k-points): 57 s on 4 vCPUs (Intel Xeon).", "r²SCAN+rVV10 single point with independent-particle optics (7 atoms, 108 k-points, 1 k-point for the optics, 14 empty bands): 36 s on 4 vCPUs (Intel Xeon).", "Together these used 9.9 vCPU-minutes."]}}